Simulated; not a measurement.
{"formula": "FeCu5", "space_group": "Amm2", "property": "Bader charges", "method": {"name": "r²SCAN, with Bader's analysis of the density", "program": "our DFT code", "known_error": "In our tests on over 100 crystals, our DFT code's and VASP's mean charges of an element differed by 0.01 e in the median, and by about 0.3 e at most, in perchlorates, where our DFT code's match a calculation with all the electrons."}, "notes": ["Sites are numbered by element in the order of the structure's list, and are given only where an element's atoms differ by 0.05 e or more.", "A Bader charge is not an oxidation state: in a salt it's usually smaller, and in an alloy it also counts how the atoms share the space.", "Our own script averages the atoms' charges, and gives any maximum of the density on a bond between two like atoms of a non-metal or metalloid to those atoms.", "Electrons between the atoms, as in an electride, count as an atom's unless the density has a maximum there.", "The remaining notes are on the crystal's structure and ground state.", "r²SCAN puts the magnetic metals Cr, Fe and Co too low in energy beside many of their compounds, so one that has been made can seem unstable, most of all where that element is among its competing phases.", "r²SCAN can give a metal moments that are too large, or that the real one lacks, and can choose the wrong order."], "structure": {"cell": {"a": 4.189, "b": 2.495, "c": 13.321}, "sites": [["Fe", "2a", 0, 0, 0], ["Cu", "2a", 0, 0, 0.3322], ["Cu", "2a", 0, 0, 0.6674], ["Cu", "2b", 0.5, 0, 0.1082], ["Cu", "2b", 0.5, 0, 0.44], ["Cu", "2b", 0.5, 0, 0.7746]], "relaxed_in": "r²SCAN", "starting_structure": "a calculated one from the Alexandria database"}, "values": {"mean_charges_e": {"Fe": 0.34, "Cu": -0.07}, "charges_of_unlike_sites_e": {"Cu1": -0.08, "Cu2": -0.09, "Cu3": -0.04, "Cu4": -0.15, "Cu5": 0.01}, "mean_basin_volumes_Å3": {"Fe": 11.3, "Cu": 11.7}}, "ground_state": {"method": "r²SCAN", "program": "our DFT code", "energy_above_hull_meV_per_atom": 98, "magnetic_order": "antiferromagnetic"}, "run_times": {"this_property": ["Our DFT code, r²SCAN single point with Bader charges (12 atoms, 640 k-points, spin-polarised): 2.1 min on 16 vCPUs (Intel Xeon)."]}}